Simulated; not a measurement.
{"formula": "LaAgOTe", "space_group": "P4/nmm", "property": "point defect", "of": {"defect": "O vacancy"}, "method": {"name": "r²SCAN supercell at one k-point, searched from several starting structures in PBEsol, corrected for its size, and set against HSE06's band edges", "program": "VASP 6.6.1, with our DFT code for the band edges and the permittivity, and pydefect 0.10.1 for the correction", "known_error": "Seven anion vacancies' levels were 0.6 eV from measured ones on average; formation energies were 0.5 eV off for Schottky and Frenkel pairs, nearly all in halides, and a like calculation of neutral oxygen vacancies was 0.8 eV off."}, "notes": ["Charges from +2 to 0 were calculated, in a supercell of 48 atoms whose images lie 9.5 Å apart. There, at one mean-value k-point, away from Γ, VASP relaxed five defect structures with PBEsol, and then, with r²SCAN, the best at each charge that the defect held. A relaxation stops, often at its first step in the second functional, once it is predicted to gain under 4 meV more in the first or 8 meV in the second, and that gain is counted. One that runs out of steps may have up to 50 meV left. The size correction (after Kumagai and Oba) uses a static permittivity of 17 to 21 by axis.", "O₂ is taken as no richer than at 1000 K and 1 bar, and all else is at 0 K.", "The remaining notes are on the crystal's structure and ground state.", "r²SCAN puts Cu's and Ag's filled d levels too high, so such a compound's gap is typically 0.6 to 1.1 eV too narrow, and can close.", "With spin–orbit coupling a gap in r²SCAN is usually too narrow, so it needn't be nearer the real one than the gap without."], "caution": "Some of these results are doubtful; see the notes after them.", "structure": {"origin_choice": 2, "cell": {"a": 4.236, "c": 9.983}, "sites": [["Ag", "2a", 0.75, 0.25, 0], ["La", "2c", 0.25, 0.25, 0.3838], ["O", "2b", 0.75, 0.25, 0.5], ["Te", "2c", 0.25, 0.25, 0.802]], "relaxed_in": "r²SCAN", "starting_structure": "a calculated one, made by putting other elements into a structure from the Materials Project or the Crystallography Open Database and relaxing it with the learned potential PET-OMat"}, "values": {"host_band_gap_eV": 2.4, "stable_charges": [2, 1, 0], "further_charges_may_be_stable": true, "transition_levels": [{"charges": "+2/+1", "above_valence_band_eV": 0.62, "below_conduction_band_eV": 1.78}, {"charges": "+1/0", "above_valence_band_eV": 1.59, "below_conduction_band_eV": 0.81}], "formation_energy_with_fermi_level_at_valence_band_top_eV": {"+2": 0.45, "+1": 1.06, "0": 2.65}, "formation_energy_with_fermi_level_in_mid_gap_eV": 2.26, "growth_for_these_energies": {"favours_the_defect": "most", "chemical_potentials_from_elements_at_0_K_eV": {"O": -3.9}, "in_equilibrium_with": ["elemental Ag", "solid La₂O₂Te from the Materials Project", "solid LaAgTe₂ from Alexandria"]}, "opposite_growth": {"chemical_potentials_from_elements_at_0_K_eV": {"O": -2.06}, "in_equilibrium_with": ["elemental Te", "solid Ag₂Te from our own calculations", "solid La₆TeO₁₂ (structure by analogy)"], "adds_to_formation_energy_eV": 1.84}, "unpaired_electrons": {"+2": 0, "+1": 1, "0": 0}, "capture_of_a_carrier": {"charge_before": 0, "captures": "hole", "zero_phonon_line_eV": 1.59, "relaxation_energy_eV": 0.26, "mean_phonon_energy_meV": 38, "huang_rhys_factor": 6.8, "classical_barrier_to_nonradiative_capture_eV": 1.72, "emission_peak_if_radiative_eV": 1.33, "emission_width_at_300_K_eV": 0.29}}, "ground_state": {"method": "r²SCAN", "program": "our DFT code", "energy_above_hull_meV_per_atom": 0, "magnetic_order": "none"}, "notes_on_the_results": {"notes": ["Aligned by the mean electrostatic potential, HSE06's valence-band top lies 0.30 eV below r²SCAN's, and its conduction-band bottom 0.08 eV above r²SCAN's, whose gap is 2.01 eV with the supercell's settings. These values leave out spin–orbit coupling, which narrows the ground state's gap by 0.23 eV. Unless it is said below, a deep level stays put while those edges move, so its depth changes by that edge's shift.", "At a charge of +2, its 4 nearest La (at first 2.41 Å away) move about 0.25 Å outwards. At a charge of +1, with one unpaired electron and 83% of the atoms' spin on four La, its 4 nearest La (at first 2.41 Å away) move about 0.1 Å outwards. At a charge of 0, its 4 nearest La (at first 2.41 Å away) move about 0.1 Å outwards.", "At a charge of 0 the defect can capture a hole from the valence-band top, which frees 1.59 eV. The atoms then move, by 1.4 amu^½ Å in mass-weighted distance, and give 0.26 eV to phonons, so the emission peaks at 1.33 eV. Of that relaxation, 0.14 eV is the correction for the cell's size, mostly for the ions' polarisation beyond it. The motion and its forces are only those within the cell. By the forces that set off that motion, the phonons' mean energy is 38 meV, and so the Huang–Rhys factor is 6.8. That makes the band 0.23 eV wide at half its height in the cold, and 0.29 eV at 300 K. The two states' parabolas cross 1.7 eV up, which is the classical barrier to capture without light. Any error in HSE06's gap passes into these energies. Stiff modes rule the phonons' mean energy, so the Huang–Rhys factor is a lower bound. In our tests in GaN, this method's emission peaks were 0.15 to 0.9 eV too low.", "Much of the conduction-band bottom lies on La, whose 4f levels r²SCAN misplaces, so the defect's levels are less sure than usual. No run was made at a negative charge, since the search stops where PBEsol shows no level of the defect's own for more electrons, so such a state isn't ruled out."]}, "run_times": {"this_property": ["Our DFT code, r²SCAN single point (8 atoms, 64 k-points): 4 s on 4 vCPUs (AMD EPYC).", "Our DFT code, HSE06 single point with band energies (8 atoms, 64 k-points, bands at 2 k-points): 66 s on 16 vCPUs (Intel Xeon).", "Our DFT code, r²SCAN single point with band energies (8 atoms, 147 k-points, bands at 4 k-points): 6 s on 4 vCPUs (AMD EPYC).", "Our DFT code, r²SCAN DFPT Γ-point phonons, permittivity and Born charges with their ground state (8 atoms, 100 k-points, further k-points of its own for the field's response): 32 s on 16 vCPUs (AMD EPYC).", "pydefect, finite-size charge corrections, 7 runs: 2 s each on 4 vCPUs (AMD EPYC), summing to 14 s.", "Its runs, timed or not, include those on the perfect crystal, and any on an element, but not those behind its hull of competing phases."]}}